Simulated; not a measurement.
{"formula": "Zr4PtCu", "space_group": "Cmmm", "property": "optical response and colour of a metal", "method": {"name": "r²SCAN", "program": "dft", "known_error": "In our tests on 21 metals, its reflectance near 633 nm missed the measured one by 4 percentage points in the median, but by 19 to 28 in copper, TiN and AuAl₂, and in an earlier test by 38 in VN."}, "notes": ["The spectrum is that of independent particles, without local fields or spin–orbit coupling. The free electrons' damping isn't calculated, but taken as 0.1 eV. The transitions between bands are smeared by 0.1 eV, and their lifetimes, which would smooth peaks and dips, are left out.", "A reflectance is a flat surface's at normal incidence, and the colour is that of its mirror reflection in daylight. They and ε are means over polarisations. The film is free-standing and has that mean ε, and the sunlight is AM1.5G. The sphere is far smaller than the wavelength, and a value for a range is a mean over photon energy. The dip is the lowest clear local minimum from 390 to 750 nm, and its place is only rough.", "The lowest plasmon is taken as the first energy at which ε₁ rises through zero with an ε₂ under 2, or under 5 if that zero is sharp. The strongest peak of energy loss can lie far higher. Over 8 eV ε₁ often grazes zero, so the plasmon can be many eV wide, and another zero could have counted. Its energy hasn't been tested against measurement."], "values": {"unscreened_plasma_energy_of_free_electrons_eV": 3.53, "least_unscreened_plasma_energy_over_polarisations_eV": 3.37, "polarisation_of_plasmon_and_onset": "none, as they are those of the mean ε", "lowest_plasmon_eV": 14.98, "interband_onset_eV": null, "reflectance_percent": {"450 nm": 64, "550 nm": 59, "633 nm": 64, "650 nm": 63}, "permittivity_at_633_nm": {"ε1": -5.3, "ε2": 29}, "dip_in_reflectance": {"wavelength_nm": 530, "reflectance_percent": 58}, "interband_ε2": {"0.5 eV": 80, "0.75 eV": 58, "1 eV": 44, "1.25 eV": 35, "1.5 eV": 29, "2 eV": 28, "3 eV": 11, "5 eV": 10}, "plasmonic_quality_−ε1/ε2_at_633_nm": 0.18, "colour_CIELAB": {"L*": 82, "a*": 4, "b*": -2, "C*": 4}, "sunlight_absorbed_by_an_opaque_piece_percent": 38, "daylight_through_a_10_nm_film_percent": 18, "width_of_hyperbolic_range_eV": 0.0, "absorption_of_a_small_sphere_in_water_um2_per_um3": {"400 to 700 nm": 14, "700 to 1350 nm": 4.1}, "mean_interband_ε2_from_800_to_2500_nm": 47}, "structure": {"cell": {"a": 4.634, "b": 11.037, "c": 4.634}, "sites": [["Zr", "4i", 0, 0.3463, 0], ["Zr", "4j", 0, 0.1555, 0.5], ["Pt", "2a", 0, 0, 0], ["Cu", "2c", 0.5, 0, 0.5]], "relaxed_in": "r²SCAN", "starting_structure": "a calculated one from the Open Quantum Materials Database"}, "ground_state": {"method": "r²SCAN", "program": "dft", "energy_above_hull_meV_per_atom": 31, "magnetic_order": "none"}, "notes_on_the_results": {"notes": ["The free electrons' plasma energy is 3.53 eV (3.4 along a, 3.5 along b and 3.7 along c). The mean ε₁ first rises through zero at 1.50 eV, but with an ε₂ of 29 that is too damped to count as a plasmon. The lowest zero that is sharp, or has little loss, is the plasmon at 14.98 eV.", "Up to 8 eV, the mean ε₂ of the transitions between bands has a local peak of 12 at 4.5 eV. It is already over 1 at 0.3 eV, the lowest energy that is looked at, so no onset is given. A clear window, in which it stays under 1 just above the plasmon, is looked for only where the plasmon lies under 5 eV.", "At 633 nm, depending on the polarisation, it reflects 61% along a, 68% along b and 62% along c, a contrast of 7 points.", "Between 0.5 and 5 eV, a small sphere of it in water absorbs with its most prominent peak at 3.81 eV, where its cross-section for each volume is 42 μm² per μm³ and ε is −1.4 + 8.9i for the polarisation that absorbs most. By 5 eV that cross-section has risen further, to 51. The sphere's plasmon needs ε₁ near −3.5 and a small ε₂.", "From 0.73 eV to 1.95 eV, ε₁ is negative for one polarisation and positive for another, and that is the widest of several such stretches. But to count as hyperbolic it has to be larger in size than ε₂ in both, and no such range is 0.05 eV wide. Within that stretch it comes nearest at 1.57 eV, where ε is 6.8 + 28i along a, −7.5 + 30i along b and 5.7 + 28i along c.", "The remaining notes are on the crystal's structure and ground state.", "The crystal lies 31 meV per atom above another structure of this formula, one from Alexandria in space group I422."]}, "run_times": {"this_property": ["r²SCAN single point with independent-particle optics (6 atoms, 480 k-points, 240-point k-mesh for the optics, 104 bands, k·p interpolation between the k-points): 69 s on 4 vCPUs (AMD EPYC)."]}}